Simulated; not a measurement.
{"formula": "Ba3Al2UO8", "space_group": "P-3m1", "property": "band gap", "method": {"name": "HSE06, without phonons or spin–orbit coupling", "program": "dft", "known_error": "We have no test on such magnets, and in our tests on four magnetic dioxides of actinides HSE06 missed the measured gap by 0.3 eV on average."}, "notes": ["Spin–orbit coupling, which is left out, splits a partly filled f shell, and may change this gap markedly.", "The remaining notes are on the crystal's structure and ground state.", "The ground state's moments on uranium are the spins alone, without the orbital moments that spin–orbit coupling brings. The real moments on uranium, and their order, may be quite different, or they may vanish.", "r²SCAN+U can choose the wrong magnetic order, or give one to a crystal that really has none."], "caution": "The crystal's structure or ground state is in some doubt; see the notes after the results.", "structure": {"cell": {"a": 5.898, "c": 7.549}, "sites": [["Ba", "1a", 0, 0, 0], ["Ba", "2d", "1/3", "2/3", 0.3187], ["Al", "2d", "1/3", "2/3", 0.78], ["U", "1b", 0, 0, 0.5], ["O", "2d", "1/3", "2/3", 0.0062], ["O", "6i", 0.1734, 0.8266, 0.6836]], "relaxed_in": "r²SCAN+U (U = 1 eV on uranium)", "starting_structure": "a calculated one from the Alexandria database"}, "values": {"band_gap_eV": 3.27, "gap_type": "direct", "valence_top_at": "Γ", "conduction_bottom_at": "Γ", "least_direct_gap_eV": 3.27, "band_gap_with_spin_orbit_eV": null, "sizes_of_the_largest_moments_within_atomic_spheres_μB": {"U": 1.66}}, "ground_state": {"method": "r²SCAN+U", "program": "dft", "energy_above_hull_meV_per_atom": 52, "band_gap_eV": 1.98, "band_gap_with_spin_orbit_eV": 1.68, "magnetic_order": "ferromagnetic", "kind_of_order_is_decided_in_this_method": false}, "notes_on_the_results": {"notes": ["Both edges belong to the majority spin.", "The valence bands are as high at A, to within 0.01 eV.", "HSE06 with spin–orbit coupling isn't set up here for magnets. The change that the coupling makes in r²SCAN+U would leave a gap of 2.97 eV, but what it does to this partly filled shell there needn't hold in HSE06.", "The remaining notes are on the crystal's structure and ground state.", "The magnetic order is undecided, since the lowest states are too close to rank with confidence."]}, "run_times": {"this_property": ["HSE06 single point with band energies, 2 runs (14 atoms, 36 k-points, bands at 3 k-points, spin-polarised): 66 to 68 s each on 16 vCPUs (AMD EPYC).", "PBEsol+U single point, 2 runs (14 atoms, 18 k-points, spin-polarised): 4 to 5 s each on 4 vCPUs (AMD EPYC).", "PBEsol+U search for the lowest filling of the orbitals (14 atoms, 18 k-points, spin-polarised, light settings): 15 s on 4 vCPUs (AMD EPYC).", "Together these used 37 vCPU-minutes."]}}